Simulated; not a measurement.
{"formula": "Lu3Al5O12", "space_group": "Ia-3d", "property": "phonon spectrum", "method": {"name": "harmonic phonons by finite displacements in r²SCAN", "program": "The DFT code for the forces and phonopy 4.13 for the interpolation, with our own scripts for the force constants and sums", "known_error": "In our tests of r²SCAN on insulators without moments, the highest optical frequency at Γ, without any longitudinal shift, was typically 1.3% from the measured one (91 crystals) and the entropy at 298 K 1.2% (62), with nine in ten within about 6 and 4%, but one soft polar mode was 30% too low."}, "notes": ["The force constants are from frozen waves at 3 distinct wavevectors, on a superlattice that is at least 20 Å across.", "The LO–TO splitting is from Born charges and ε∞ found by perturbation theory with r²SCAN.", "The sums over the modes are given whether or not the crystal survives to each temperature, and leave out anharmonicity and thermal expansion.", "An instability between the calculated wavevectors could be missed, as could a weak one to a uniform strain.", "The Debye temperature is that of a Debye spectrum with the same mean frequency, and can lie far from the usual one, which rests on the sound waves.", "The dispersion's lines are in the reciprocal axes of the conventional cell, and run from Γ up to the wave that doubles the primitive cell. A point with * is interpolated, which is least sure for the lowest branches, and can make a real mode imaginary. At ζ = 0 the longitudinal modes have their shift for that direction. Only the lowest and the highest modes are listed, and … stands for the rest.", "The remaining notes are on the crystal's structure and ground state.", "The gap in r²SCAN is typically 20 to 30% too narrow, by our tests."], "structure": {"cell": {"a": 11.898}, "sites": [["Lu", "24c", 0.125, 0, 0.25], ["Al", "16a", 0, 0, 0], ["Al", "24d", 0.375, 0, 0.25], ["O", "96h", 0.0298, 0.0522, 0.6495]], "relaxed_in": "r²SCAN", "starting_structure": "a calculated one from the Materials Project"}, "values": {"has_imaginary_modes": false, "highest_frequency_cm-1": 886, "optical_frequencies_at_gamma_cm-1": [88, 88, 88, 97, 97, 97, 99, 99, 99, 100, 100, 100, 105, 105, 105, 120, 120, 120, 124, 124, 131, 133, 135, 135, 135, 153, 153, 153, 161, 161, 161, 163, 163, 169, 169, 169, 200, 200, 200, 218, 218, 218, 233, 233, 233, 238, 241, 241, 241, 247, 247, 257, 257, 257, 273, 273, 273, 277, 277, 277, 279, 279, 279, 289, 289, 289, 303, 303, 303, 306, 306, 306, 312, 312, 318, 318, 318, 318, 324, 327, 327, 334, 334, 334, 339, 339, 358, 358, 358, 365, 365, 365, 367, 367, 370, 370, 370, 374, 374, 374, 374, 376, 376, 376, 376, 377, 377, 377, 382, 382, 382, 393, 393, 393, 393, 393, 405, 414, 414, 414, 418, 418, 418, 418, 437, 437, 437, 440, 440, 440, 441, 441, 441, 445, 445, 447, 447, 448, 452, 452, 452, 455, 455, 455, 473, 475, 475, 475, 476, 476, 476, 480, 480, 480, 516, 516, 516, 516, 518, 518, 518, 522, 522, 529, 529, 533, 533, 533, 536, 536, 549, 549, 549, 565, 569, 569, 569, 572, 572, 572, 586, 586, 586, 601, 601, 601, 614, 614, 660, 702, 702, 702, 713, 713, 713, 715, 715, 715, 718, 718, 718, 726, 726, 738, 738, 738, 742, 742, 742, 745, 745, 745, 764, 764, 767, 767, 767, 776, 777, 777, 779, 779, 799, 802, 802, 802, 809, 809, 809, 809, 809, 809, 864, 875, 875, 875, 886], "frequencies_at_zone_boundary_cm-1": {"N": [71, 71, 72, 72, 92, 92, 92, 92, 98, 98, 99, 99, 101, 101, 103, 103, 111, 111, 117, 117, 119, 119, 129, 129, 140, 140, 141, 141, 145, 145, 148, 148, 157, 157, 163, 163, 180, 180, 188, 188, 195, 195, 210, 210, 222, 222, 233, 233, 240, 240, 241, 241, 250, 250, 262, 262, 265, 265, 272, 272, 277, 277, 286, 286, 290, 290, 293, 293, 296, 296, 303, 303, 308, 308, 309, 309, 321, 321, 325, 325, 326, 326, 328, 328, 333, 333, 339, 339, 342, 342, 345, 345, 347, 347, 355, 355, 358, 358, 361, 361, 372, 372, 375, 375, 379, 379, 380, 380, 385, 385, 392, 392, 396, 396, 398, 398, 403, 403, 408, 408, 409, 409, 411, 411, 420, 420, 425, 425, 426, 426, 433, 433, 433, 433, 443, 443, 444, 444, 446, 446, 449, 449, 461, 461, 468, 468, 469, 469, 476, 476, 479, 479, 485, 485, 490, 490, 492, 492, 504, 504, 508, 508, 514, 514, 523, 523, 533, 533, 546, 546, 547, 547, 554, 554, 557, 557, 558, 558, 560, 560, 580, 580, 592, 592, 592, 592, 604, 604, 607, 607, 624, 624, 705, 705, 708, 708, 713, 713, 715, 715, 717, 717, 726, 726, 727, 727, 737, 737, 739, 739, 742, 742, 746, 746, 757, 757, 768, 768, 768, 768, 769, 769, 785, 785, 792, 792, 794, 794, 806, 806, 817, 817, 827, 827, 864, 864, 872, 872, 876, 876], "H": [86, 86, 87, 87, 87, 87, 89, 89, 89, 89, 89, 89, 109, 109, 109, 109, 109, 109, 109, 109, 109, 109, 136, 136, 136, 136, 136, 136, 157, 157, 161, 161, 161, 161, 161, 161, 175, 175, 175, 175, 215, 215, 215, 215, 215, 215, 222, 222, 266, 266, 266, 266, 266, 266, 266, 266, 266, 266, 270, 270, 278, 278, 278, 278, 278, 278, 290, 290, 290, 290, 290, 290, 305, 305, 305, 305, 305, 305, 324, 324, 326, 326, 326, 326, 326, 326, 332, 332, 332, 332, 352, 352, 352, 352, 352, 352, 364, 364, 364, 364, 364, 364, 371, 371, 387, 387, 387, 387, 398, 398, 398, 398, 398, 398, 405, 405, 405, 405, 405, 405, 417, 417, 417, 417, 421, 421, 421, 421, 421, 421, 429, 429, 441, 441, 441, 441, 441, 441, 445, 445, 445, 445, 445, 445, 471, 471, 471, 471, 471, 471, 476, 476, 476, 476, 476, 476, 502, 502, 502, 502, 502, 502, 541, 541, 541, 541, 541, 541, 552, 552, 552, 552, 552, 552, 552, 552, 552, 552, 573, 573, 573, 573, 573, 573, 573, 573, 612, 612, 612, 612, 612, 612, 701, 701, 701, 701, 719, 719, 719, 719, 723, 723, 723, 723, 723, 723, 738, 738, 738, 738, 738, 738, 758, 758, 758, 758, 758, 758, 771, 771, 771, 771, 771, 771, 787, 787, 817, 817, 817, 817, 817, 817, 831, 831, 866, 866, 866, 866, 866, 866]}, "dispersion_cm-1": {"(ζ, 0, 0)": {"ζ = 0": [0, 0, 0, 88, 88, 88, 97, 97, 97, 99, 99, 99, 100, 100, 100, 105, 105, 105, 120, 120, 124, 124, 125, 131, 133, 135, 135, 135, 153, 153, 153, 161, 161, "…", 809, 809, 863, 868, 875, 875, 875, 886], "ζ = 1/2*": [54, 54, 86, 89, 89, 90, 91, 91, 92, 96, 96, 99, 99, 102, 102, 104, 106, 106, 115, 118, 118, 120, "…", 863, 868, 871, 872, 872, 877], "ζ = 1": [86, 86, 87, 87, 87, 87, 89, 89, 89, 89, 89, 89, 109, 109, 109, 109, 109, 109, 109, 109, 109, 109, 136, 136, 136, 136, 136, 136, 157, 157, 161, 161, 161, 161, 161, 161, 175, 175, 175, 175, 215, 215, 215, 215, 215, 215, 222, 222, 266, 266, 266, 266, 266, 266, 266, 266, 266, 266, 270, 270, 278, 278, 278, 278, 278, 278, "…", 771, 771, 771, 771, 771, 771, 787, 787, 817, 817, 817, 817, 817, 817, 831, 831, 866, 866, 866, 866, 866, 866]}, "(ζ, ζ, 0)": {"ζ = 0": [0, 0, 0, 88, 88, 88, 97, 97, 97, 99, 99, 99, 100, 100, 100, 105, 105, 105, 120, 120, 124, 124, 125, 131, 133, 135, 135, 135, 153, 153, 153, 161, 161, "…", 809, 809, 863, 868, 875, 875, 875, 886], "ζ = 1/4*": [39, 40, 68, 87, 87, 90, 92, 93, 96, 97, 98, 100, 100, 102, 102, "…", 868, 871, 875, 876, 882], "ζ = 1/2": [71, 71, 72, 72, 92, 92, 92, 92, 98, 98, 99, 99, 101, 101, 103, 103, 111, 111, 117, 117, 119, 119, 129, 129, 140, 140, 141, 141, 145, 145, "…", 817, 817, 827, 827, 864, 864, 872, 872, 876, 876]}, "(ζ, ζ, ζ)": {"ζ = 0": [0, 0, 0, 88, 88, 88, 97, 97, 97, 99, 99, 99, 100, 100, 100, 105, 105, 105, 120, 120, 124, 124, 125, 131, 133, 135, 135, 135, 153, 153, 153, 161, 161, "…", 809, 809, 863, 868, 875, 875, 875, 886], "ζ = 1/2*": [78, 78, 78, 78, 85, 85, 85, 85, 100, 100, 100, 100, 101, 101, 101, 101, 114, 114, 114, 114, 133, 133, 133, 133, 140, 140, 140, 140, 141, 141, 141, 141, 156, 156, 156, 156, 190, 190, 190, 190, 197, 197, 197, 197, 227, 227, 227, 227, 243, 243, 243, 243, 248, 248, 248, 248, 270, 270, 270, 270, "…", 780, 780, 780, 780, 791, 791, 791, 791, 805, 805, 805, 805, 848, 848, 848, 848, 876, 876, 876, 876], "ζ = 1": [86, 86, 87, 87, 87, 87, 89, 89, 89, 89, 89, 89, 109, 109, 109, 109, 109, 109, 109, 109, 109, 109, 136, 136, 136, 136, 136, 136, 157, 157, 161, 161, 161, 161, 161, 161, 175, 175, 175, 175, 215, 215, 215, 215, 215, 215, 222, 222, 266, 266, 266, 266, 266, 266, 266, 266, 266, 266, 270, 270, 278, 278, 278, 278, 278, 278, "…", 771, 771, 771, 771, 771, 771, 787, 787, 817, 817, 817, 817, 817, 817, 831, 831, 866, 866, 866, 866, 866, 866]}}, "density_of_states": {"bin_width_cm-1": 50, "percent_of_modes": [0, 5, 7, 5, 5, 8, 9, 10, 10, 8, 6, 6, 2, 0, 9, 6, 3, 2]}, "mean_frequency_cm-1": 431, "mean_frequency_by_element_cm-1": {"Lu": 135, "Al": 461, "O": 492}, "debye_temperature_of_the_mean_frequency_K": 827, "widest_gap_cm-1": 41, "branch_groups": [{"branches": 192, "range_cm-1": [0, 660], "kinetic_energy_percent": {"O": 57, "Al": 25, "Lu": 19}}, {"branches": 48, "range_cm-1": [701, 886], "kinetic_energy_percent": {"O": 73, "Al": 27}}], "zero_point_energy_meV_per_atom": 80.2, "vibrational_free_energy_meV_per_atom": {"50 K": 80, "100 K": 79, "200 K": 73, "298 K": 60, "600 K": -12, "1000 K": -161}, "vibrational_entropy_J_per_K_mol_atoms": {"50 K": 0.8, "100 K": 3.2, "200 K": 9.3, "298 K": 15.4, "600 K": 29.5, "1000 K": 41.4}, "isochoric_heat_capacity_J_per_K_mol_atoms": {"50 K": 1.9, "100 K": 5.5, "200 K": 12.8, "298 K": 17.3, "600 K": 22.5, "1000 K": 24.0}, "isochoric_specific_heat_at_298_K_J_per_g_K": 0.407, "mean_on_site_force_constant_N_per_m": {"Lu": 241, "Al": 400, "O": 262}, "rms_displacement_along_one_axis_at_298_K_Å": {"Lu": 0.059, "Al": 0.057, "O": 0.066}, "rms_displacement_along_one_axis_at_0_K_Å": {"Lu": 0.029, "Al": 0.041, "O": 0.051}}, "measured": ["The measured heat capacity is 17.5 J/(K·mol of atoms) (quoted by Swanson, thesis, 2021).", "A measured heat capacity is at constant pressure, and so tends to lie above one at constant volume. It also includes any share of the spins and of the conduction electrons.", "Measured: heat capacity 350 J/(mol K), or 17.5 J/(K·mol of atoms) (garnet).", "Measured: heat capacity 350 J/(mol K) (single crystal, 295 K).", "Measured on Lu3Al5O12 (Ia-3d): highest zone-centre phonon 864 cm⁻¹ (polycrystal, doped, 295 K, Raman scattering)."], "ground_state": {"method": "r²SCAN", "program": "dft", "energy_above_hull_meV_per_atom": 0, "magnetic_order": "none"}, "notes_on_the_results": {"notes": ["The optical frequencies at Γ are without the shift of the longitudinal modes, which takes none above the highest.", "The zone's boundary is listed only where a wave doubles the cell. The softest mode there has 80% of its kinetic energy on Lu and 13% on O, and moves the atoms mostly across the wavevector. Lu moves furthest."]}, "run_times": {"this_property": ["r²SCAN single point (80 atoms, 16 k-points): 51 s on 4 vCPUs (AMD EPYC).", "r²SCAN single point, 49 runs: from 31 s (80 atoms, 16 k-points) to 1.9 min (160 atoms, 8 k-points) on 16 vCPUs, summing to 61 min.", "r²SCAN DFPT permittivity and Born charges with their ground state (80 atoms, 3×3×3 k-mesh, further k-points of its own for the field's response): 50 s on 16 vCPUs (AMD EPYC).", "phonopy, phonon spectrum and thermal properties from given force constants (80 atoms): 15 s on 4 vCPUs (AMD EPYC).", "phonopy, phonon density of states from given force constants (80 atoms): 6 s on 4 vCPUs (AMD EPYC).", "phonopy, phonon dispersion from given force constants (80 atoms): 6 s on 4 vCPUs (AMD EPYC).", "Together these used 17 vCPU-hours."]}}